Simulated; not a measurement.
{"formula": "YAg3Zn", "space_group": "P2_1/m", "property": "Bader charges", "method": {"name": "r²SCAN, with Bader's analysis of the density", "program": "our DFT code", "known_error": "In our tests on over 100 crystals, our DFT code's and VASP's mean charges of an element differed by 0.01 e in the median, and by about 0.3 e at most, in perchlorates, where our DFT code's match a calculation with all the electrons."}, "notes": ["Sites are numbered by element in the order of the structure's list, and are given only where an element's atoms differ by 0.05 e or more.", "A Bader charge is not an oxidation state: in a salt it's usually smaller, and in an alloy it also counts how the atoms share the space.", "Our own script averages the atoms' charges, and gives any maximum of the density on a bond between two like atoms of a non-metal or metalloid to those atoms.", "Electrons between the atoms, as in an electride, count as an atom's unless the density has a maximum there."], "values": {"mean_charges_e": {"Y": 1.72, "Ag": -0.51, "Zn": -0.2}, "charges_of_unlike_sites_e": {"Ag1": -0.7, "Ag2": -0.41}, "mean_basin_volumes_Å3": {"Y": 16.7, "Ag": 21.1, "Zn": 17.0}}, "structure": {"cell": {"a": 5.749, "b": 5.674, "c": 5.954, "beta": 92.96}, "sites": [["Y", "2e", 0.1584, 0.25, 0.166], ["Ag", "2e", 0.6366, 0.25, 0.94], ["Ag", "4f", 0.3233, 0.5017, 0.6539], ["Zn", "2e", 0.9397, 0.25, 0.6413]], "relaxed_in": "r²SCAN", "starting_structure": "a calculated one from the Alexandria database"}, "ground_state": {"method": "r²SCAN", "program": "our DFT code", "energy_above_hull_meV_per_atom": 47, "magnetic_order": "none"}, "run_times": {"this_property": ["Our DFT code, r²SCAN single point with Bader charges (10 atoms, 432 k-points): 19 s on 16 vCPUs (AMD EPYC)."]}}